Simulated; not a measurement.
{"formula": "Ti3NbZn2", "space_group": "P4/mmm", "property": "orbital make-up of the electronic states", "method": {"name": "r²SCAN, with Löwdin's projections of the states", "program": "our DFT code", "known_error": "In our tests on 61 crystals, our DFT code and VASP agreed within 0.05 eV on a centre and 1 point on a share nine times in ten, but another choice of orbitals often changes a share by 10 to 60% of itself, and typically moves a centre by 0.1 eV, or by 0.3 for an early metal's d and 0.7 for a metal's p."}, "notes": ["Our DFT code projects the states on free atoms' orbitals, made orthogonal by Löwdin's method, and our own script averages over energy, so counts and shares are approximate.", "A shell's centre is the mean energy of the middle 80% of its filled states, over all its element's atoms, and its marks are the means around their 10% and 90% points. Its count includes its share of the bonds, so a formally empty shell has one too.", "In our tests against measurement (in arXiv:1505.05245 and arXiv:2007.11150), r²SCAN put the d states of Zn and Cd 1.6 to 3.2 eV too high.", "Energies are from the Fermi level, and states are counted down to −17 eV. A shell may have gaps between its marks, so its centre is a mean and needn't be a level. Weight in a distant band can pull a mark far out, and the centre too.", "Densities of states are of both spins, and are converged to about 5%, except beside narrow peaks and in dips. Those at the Fermi level are averaged over about 0.1 eV, so beside a steep edge they take in its tail.", "The rest of the states lies in shells that aren't named, such as most elements' outer s, or in no orbital, as between the atoms. Most metals' empty p shells aren't projected on, so their neighbours' counts and shares take in part of that weight.", "The remaining notes are on the crystal's structure and ground state.", "r²SCAN can give a metal moments that are too large, or that the real one lacks, and can choose the wrong order."], "values": {"filled_shells": {"Ti 3d": {"electrons_per_atom": 3.0, "centre_eV": -1.31, "lower_mark_eV": -3.6, "upper_mark_eV": -0.3}, "Nb 4d": {"electrons_per_atom": 4.5, "centre_eV": -1.51, "lower_mark_eV": -3.0, "upper_mark_eV": -0.4}, "Zn 3d": {"electrons_per_atom": 9.9, "centre_eV": -7.26, "lower_mark_eV": -7.4, "upper_mark_eV": -7.0}}, "states_at_the_fermi_level_per_eV_per_atom": 0.63, "mean_states_per_eV_per_atom_in_ranges_from_the_fermi_level": {"−1.5 to 0 eV": 1.11, "−0.3 to 0 eV": 0.71, "0 to 0.3 eV": 0.72, "0 to 1.5 eV": 0.79}, "shares_at_the_fermi_level_percent": {"Ti 3d": 63, "Nb 4d": 13, "Zn 3d": 1, "the rest": 23}, "states_at_the_fermi_level_per_eV_per_atom_of_its_element": {"Ti 3d": 0.81, "Nb 4d": 0.5, "Zn 3d": 0.011}}, "structure": {"cell": {"a": 3.259, "c": 9.205}, "sites": [["Ti", "1a", 0, 0, 0], ["Ti", "2g", 0, 0, 0.3268], ["Nb", "1d", 0.5, 0.5, 0.5], ["Zn", "2h", 0.5, 0.5, 0.1641]], "relaxed_in": "r²SCAN", "starting_structure": "a calculated one from the Alexandria database"}, "ground_state": {"method": "r²SCAN", "program": "our DFT code", "energy_above_hull_meV_per_atom": 32, "magnetic_order": "antiferromagnetic"}, "notes_on_the_results": {"notes": ["Within 1.5 eV of the Fermi level the density of states, per eV and atom and averaged over about 0.1 eV, is highest (1.48) at −0.50 eV. It stays above half of that from −1.63 to −0.18 eV, which reaches beyond those 1.5 eV. Within 1.5 eV of the Fermi level it is lowest (0.63) at −0.05 eV."]}, "run_times": {"this_property": ["Our DFT code, r²SCAN single point with density of states (12 atoms, 8×8×8 k-mesh, 15×15×15 k-mesh for the density of states, spin-polarised): 42 s on 16 vCPUs (AMD EPYC)."]}}